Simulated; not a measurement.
{"formula": "YAlSe3", "space_group": "Cmc2_1", "property": "Bader charges", "method": {"name": "r²SCAN+rVV10, with Bader's analysis of the density", "program": "our DFT code", "known_error": "In our tests on over 100 crystals, our DFT code's and VASP's mean charges of an element differed by 0.01 e in the median, and by about 0.3 e at most, in perchlorates, where our DFT code's match a calculation with all the electrons."}, "notes": ["Sites are numbered by element in the order of the structure's list, and are given only where an element's atoms differ by 0.05 e or more.", "A Bader charge is not an oxidation state: in a salt it's usually smaller, and in an alloy it also counts how the atoms share the space.", "Our own script averages the atoms' charges, and gives any maximum of the density on a bond between two like atoms of a non-metal or metalloid to those atoms.", "The remaining notes are on the crystal's structure and ground state.", "The gap in r²SCAN+rVV10 is typically 20 to 30% too narrow, by our tests."], "structure": {"cell": {"a": 3.997, "b": 20.787, "c": 6.602}, "sites": [["Y", "4a", 0, 0.1655, 0], ["Al", "4a", 0, 0.3886, 0.0721], ["Se", "4a", 0, 0.061, 0.7125], ["Se", "4a", 0, 0.283, 0.231], ["Se", "4a", 0, 0.3963, 0.718]], "relaxed_in": "r²SCAN+rVV10", "starting_structure": "a calculated one from the Alexandria database"}, "values": {"mean_charges_e": {"Y": 1.97, "Al": 2.22, "Se": -1.4}, "charges_of_unlike_sites_e": {"Se1": -1.4, "Se2": -1.43, "Se3": -1.36}, "mean_basin_volumes_Å3": {"Y": 15.1, "Al": 6.5, "Se": 38.5}}, "ground_state": {"method": "r²SCAN+rVV10", "program": "our DFT code", "energy_above_hull_meV_per_atom": 24, "magnetic_order": "none"}, "notes_on_the_results": {"notes": ["The remaining notes are on the crystal's structure and ground state.", "The crystal's relaxation began in space group Cm with 10 atoms in the primitive cell, and ended within 0.03 Å of the higher symmetry of space group Cmc2_1."]}, "run_times": {"this_property": ["Our DFT code, r²SCAN+rVV10 single point with Bader charges (10 atoms, 144 k-points): 18 s on 16 vCPUs (AMD EPYC)."]}}